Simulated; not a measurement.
{"formula": "C39H31NO4S", "space_group": "P1", "property": "orbital make-up of the electronic states", "method": {"name": "r²SCAN+rVV10, with Löwdin's projections of the states", "program": "our DFT code", "known_error": "In our tests on 61 crystals, our DFT code and VASP agreed within 0.05 eV on a centre and 1 point on a share nine times in ten, but another choice of orbitals often changes a share by 10 to 60% of itself, and typically moves a centre by 0.1 eV, or by 0.3 for an early metal's d and 0.7 for a metal's p."}, "notes": ["Our DFT code projects the states on free atoms' orbitals, made orthogonal by Löwdin's method, and our own script averages over energy, so counts and shares are approximate.", "A shell's centre is the mean energy of the middle 80% of its filled states, over all its element's atoms, and its marks are the means around their 10% and 90% points. Its count includes its share of the bonds, so a formally empty shell has one too.", "Energies are from the valence-band top, and states are counted down to −12 eV. A shell may have gaps between its marks, so its centre is a mean and needn't be a level. Weight in a distant band can pull a mark far out, and the centre too.", "The shares of the highest filled and the lowest empty state are means over any states that are degenerate with them. Those within 0.3 eV can differ, since a flatter band nearby can outweigh that state.", "The rest of the states lies in shells that aren't named, such as most elements' outer s, or in no orbital, as between the atoms.", "The remaining notes are on the crystal's structure and ground state.", "In a crystal of molecules, the gap in r²SCAN+rVV10 was typically 35 to 45% narrower than by G₀W₀ in our tests."], "caution": "Some of these results are doubtful; see the notes after them.", "structure": {"cell": {"a": 9.402, "b": 10.062, "c": 10.055, "alpha": 114.54, "beta": 115.58, "gamma": 94.39}, "sites": [["C", "1a", 0, 0, 0], ["C", "1a", 0.0071, 0.9284, 0.5964], ["C", "1a", 0.0258, 0.2177, 0.868], ["C", "1a", 0.0703, 0.5383, 0.4479], ["C", "1a", 0.0547, 0.3381, 0.8434], ["C", "1a", 0.0944, 0.6913, 0.5531], ["C", "1a", 0.1646, 0.1447, 0.8811], ["C", "1a", 0.2022, 0.3497, 0.8292], ["C", "1a", 0.2092, 0.929, 0.338], ["C", "1a", 0.2693, 0.8121, 0.3557], ["C", "1a", 0.2667, 0.2323, 0.844], ["C", "1a", 0.2682, 0.1657, 0.0613], ["C", "1a", 0.2749, 0.4504, 0.7985], ["C", "1a", 0.3159, 0.0559, 0.3684], ["C", "1a", 0.3706, 0.9312, 0.0215], ["C", "1a", 0.3989, 0.209, 0.8208], ["C", "1a", 0.4033, 0.0893, 0.0827], ["C", "1a", 0.4092, 0.4284, 0.7766], ["C", "1a", 0.4348, 0.8208, 0.4055], ["C", "1a", 0.4695, 0.3086, 0.7858], ["C", "1a", 0.4825, 0.0693, 0.4234], ["C", "1a", 0.4968, 0.6906, 0.4161], ["C", "1a", 0.5, 0.8682, 0.0534], ["C", "1a", 0.541, 0.9521, 0.4423], ["C", "1a", 0.568, 0.1823, 0.1775], ["C", "1a", 0.6636, 0.9624, 0.1485], ["C", "1a", 0.6977, 0.1199, 0.211], ["C", "1a", 0.7501, 0.6219, 0.7662], ["C", "1a", 0.793, 0.5411, 0.6461], ["C", "1a", 0.8116, 0.525, 0.23], ["C", "1a", 0.8074, 0.61, 0.9122], ["C", "1a", 0.8378, 0.6791, 0.3327], ["C", "1a", 0.861, 0.0492, 0.9077], ["C", "1a", 0.8792, 0.1531, 0.8603], ["C", "1a", 0.8933, 0.4496, 0.6724], ["C", "1a", 0.9292, 0.4553, 0.2865], ["C", "1a", 0.9059, 0.5169, 0.9378], ["C", "1a", 0.95, 0.4358, 0.8184], ["C", "1a", 0.9793, 0.7624, 0.4947], ["H", "1a", 0.0137, 0.9001, 0.9114], ["H", "1a", 0.0819, 0.9237, 0.3043], ["H", "1a", 0.1607, 0.4828, 0.4899], ["H", "1a", 0.2048, 0.7577, 0.6782], ["H", "1a", 0.1867, 0.7129, 0.3315], ["H", "1a", 0.2249, 0.5413, 0.7874], ["H", "1a", 0.2441, 0.8569, 0.9525], ["H", "1a", 0.3291, 0.2896, 0.1441], ["H", "1a", 0.4293, 0.6266, 0.4472], ["H", "1a", 0.4459, 0.1153, 0.8269], ["H", "1a", 0.4652, 0.502, 0.7471], ["H", "1a", 0.4813, 0.6085, 0.2936], ["H", "1a", 0.4728, 0.7457, 0.0079], ["H", "1a", 0.5649, 0.17, 0.45], ["H", "1a", 0.5716, 0.2924, 0.7641], ["H", "1a", 0.5948, 0.3057, 0.2288], ["H", "1a", 0.629, 0.7326, 0.5103], ["H", "1a", 0.6707, 0.9627, 0.4839], ["H", "1a", 0.6716, 0.6933, 0.7456], ["H", "1a", 0.7013, 0.4596, 0.1046], ["H", "1a", 0.7479, 0.5484, 0.5311], ["H", "1a", 0.7658, 0.9155, 0.1798], ["H", "1a", 0.7498, 0.7366, 0.2901], ["H", "1a", 0.7403, 0.0014, 0.8858], ["H", "1a", 0.7732, 0.1893, 0.8053], ["H", "1a", 0.7738, 0.6719, 0.0061], ["H", "1a", 0.8254, 0.1926, 0.2876], ["H", "1a", 0.9122, 0.3365, 0.2041], ["H", "1a", 0.9258, 0.3857, 0.5784], ["H", "1a", 0.951, 0.5077, 0.0515], ["H", "1a", 0.9695, 0.9631, 0.0748], ["O", "1a", 0.0952, 0.1961, 0.3477], ["O", "1a", 0.107, 0.9808, 0.7643], ["O", "1a", 0.3685, 0.3318, 0.4076], ["O", "1a", 0.9489, 0.0069, 0.5367], ["N", "1a", 0.1585, 0.1251, 0.1171], ["S", "1a", 0.2345, 0.1931, 0.3222]], "relaxed_in": "r²SCAN+rVV10", "starting_structure": "a measured one from the Crystallography Open Database"}, "values": {"filled_shells": {"C 2p": {"electrons_per_atom": 2.8, "centre_eV": -5.02, "lower_mark_eV": -9.6, "upper_mark_eV": -1.4}, "H 1s": {"electrons_per_atom": 0.7, "centre_eV": -5.91, "lower_mark_eV": -9.9, "upper_mark_eV": -3.3}, "O 2p": {"electrons_per_atom": 4.6, "centre_eV": -4.18, "lower_mark_eV": -7.8, "upper_mark_eV": -2.0}, "N 2p": {"electrons_per_atom": 3.4, "centre_eV": -4.47, "lower_mark_eV": -9.5, "upper_mark_eV": -0.7}, "S 3p": {"electrons_per_atom": 1.5, "centre_eV": -7.46, "lower_mark_eV": -10.3, "upper_mark_eV": -4.4}}, "shares_within_0.3_eV_of_the_valence_band_top_percent": {"C 2p": 95, "H 1s": 2, "O 2p": 2, "the rest": 1}, "shares_within_0.3_eV_of_the_conduction_band_bottom_percent": {"C 2p": 87, "O 2p": 6, "H 1s": 2, "the rest": 5}, "shares_of_the_highest_filled_state_percent": {"C 2p": 95, "H 1s": 2, "O 2p": 2, "the rest": 1}, "shares_of_the_lowest_empty_state_percent": {"C 2p": 90, "O 2p": 2, "H 1s": 2, "the rest": 5}}, "ground_state": {"method": "r²SCAN+rVV10", "program": "our DFT code", "energy_above_hull_meV_per_atom": 208, "magnetic_order": "none"}, "notes_on_the_results": {"notes": ["What a shell has below the lowest energy that is counted, as in the 2s bands of N, O and F, is left out, so its count can be short. That limit may run through a band here, so the marks and centres of S 3p may depend on it."]}, "run_times": {"this_property": ["Our DFT code, r²SCAN+rVV10 single point with density of states (76 atoms, 36 k-points, 7×7×7 k-mesh for the density of states): 9.2 min on 16 vCPUs (AMD EPYC)."]}}